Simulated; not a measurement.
{"formula": "Hf3Ni5", "space_group": "Cmcm", "property": "relaxed structure and formation energy", "method": {"name": "r²SCAN", "program": "dft", "known_error": "On alloys and other crystals with few anions or none in our tests, it missed measured formation enthalpies by 0.05 eV per atom and volumes by 1.5% on average. Its competing phases and elements may have used any of our builds. Put on one zero, their energies agreed within 0.13 meV per atom in nine of ten, but about one magnetic run in fifty ended in another state."}, "notes": ["A learned potential took the relaxation's first steps, and DFT finished it. No distortion of lower symmetry was looked for, except any that an order of spins or orbitals brings, so the crystal may be unstable against one.", "The values with spin–orbit coupling rest on a further run, with no atom moved. All the others leave it out.", "The hull is built from a list of measured and predicted phases of these elements, in the same method. Most of those were relaxed by a learned potential and then loosely by DFT, which in a few left the potential's cell as it was.", "In our tests the cohesive energies of 22 transition metals missed by 0.4 eV per atom on average, and a compound carries its elements' errors in proportion.", "The states at the Fermi level are averaged over about 0.1 eV.", "A label such as Hf1 counts that element's sites, in the structure's order.", "The formation energy is relative to hcp Hf and ferromagnetic fcc Ni.", "Our list of phases has no other structure of this formula, so none was compared."], "structure": {"cell": {"a": 8.202, "b": 6.35, "c": 8.823}, "sites": [["Hf", "4c", 0, 0.1457, 0.25], ["Hf", "8e", 0.2983, 0, 0], ["Ni", "4c", 0, 0.5453, 0.25], ["Ni", "8f", 0, 0.1766, 0.5558], ["Ni", "8g", 0.2158, 0.7942, 0.25]], "relaxed_in": "r²SCAN", "before_relaxation": {"source": "a calculated one from the Alexandria database", "space_group": "Cmcm", "cell": {"a": 8.266, "b": 6.386, "c": 8.897}, "sites": [["Hf", "4c", 0, 0.1412, 0.25], ["Hf", "8e", 0.2978, 0, 0], ["Ni", "4c", 0, 0.5417, 0.25], ["Ni", "8f", 0, 0.1784, 0.5542], ["Ni", "8g", 0.2168, 0.7939, 0.25]]}}, "values": {"formation_energy_eV_per_atom": -0.46, "energy_above_hull_meV_per_atom": 40, "cohesive_energy_eV_per_atom": 5.75, "band_gap_eV": 0.0, "states_at_fermi_level_per_eV_per_atom": 0.63, "unenhanced_sommerfeld_coefficient_mJ_per_K2_per_mol_of_atoms": 1.48, "density_g_per_cm3": 11.98, "volume_Å3_per_atom": 14.36, "magnetic_order": "none", "formation_energy_with_spin_orbit_eV_per_atom": -0.467, "band_gap_with_spin_orbit_eV": 0.0, "states_at_fermi_level_with_spin_orbit_per_eV_per_atom": 0.63, "dimensions_of_bonding": 3, "is_polar": false, "nearest_neighbours_Å": {"Ni–Ni": 2.37, "Hf–Ni": 2.51}, "neighbours": {"Hf1": "9 Ni at 2.51 to 2.85 Å and 4 Hf at 3.42 Å", "Hf2": "10 Ni at 2.65 to 2.89 Å and 5 Hf (2 at 3.27, 1 at 3.31 and 2 at 3.42 Å)", "Ni1": "6 Ni (2 at 2.37, 2 at 2.46 and 2 at 2.82 Å) and 5 Hf (1 at 2.54 and 4 at 2.77 Å)", "Ni2": "4 Ni (1 at 2.45, 1 at 2.46 and 2 at 2.47 Å) and 6 Hf at 2.67 to 2.74 Å", "Ni3": "4 Ni (1 at 2.37, 2 at 2.47 and 1 at 2.82 Å) and 6 Hf at 2.51 to 2.89 Å"}, "lowest_mixture_of_other_formulas": [{"formula": "HfNi", "space_group": "Cmcm", "share_of_atoms": 0.5, "formation_energy_eV_per_atom": -0.5, "structure_is_from": "the Materials Project"}, {"formula": "HfNi3", "space_group": "P6_3/mmc", "share_of_atoms": 0.5, "formation_energy_eV_per_atom": -0.501}], "energy_above_that_mixture_meV_per_atom": 40}, "notes_on_the_results": {"notes": ["The relaxed crystal is itself among the listed phases, one from Alexandria.", "No lower state came from starting with parallel or opposed spins."]}, "run_times": {"relaxation_and_ground_state": ["The learned potential PET-OMat, first guess at the structure, which DFT may not use (16 atoms): 9 s on 4 vCPUs (AMD EPYC).", "r²SCAN single point, 9 runs (16 atoms): from 19 s (144 k-points, light settings) to 4.0 min (144 k-points, spin-polarised, light settings) on 4 vCPUs, summing to 12 min.", "r²SCAN single point (16 atoms, 144 k-points, spin-polarised, light settings): 3 s on one H100 GPU.", "r²SCAN single point, 2 runs (spin-polarised, light settings): 17 s (16 atoms, 144 k-points) and 42 s (32 atoms, 72 k-points) on 16 vCPUs (AMD EPYC).", "r²SCAN relaxation (16 atoms, 180 k-points, 6 steps): 43 s on 4 vCPUs (AMD EPYC 9R45).", "r²SCAN single point with band energies (16 atoms, 216 k-points, bands at 184 k-points): 3 s on one H100 GPU.", "r²SCAN single point with density of states (16 atoms, 108 k-points, 864-point k-mesh for the density of states): 65 s on 4 vCPUs (Intel Xeon Platinum 8488C).", "r²SCAN+SOC single point with density of states (16 atoms, 108 k-points, 864-point k-mesh for the density of states): 77 s on 16 vCPUs (AMD EPYC).", "Together these used 91 vCPU-minutes and 6 s of an H100."]}}